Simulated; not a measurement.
{"fragment": "SiH2SiH2", "formula": "Si2H4", "face": "CoSi₂(110)", "about": "Part of a network of reactions for the thermal atomic layer deposition of CoSi2 on itself. The slab was cut from the crystal at rev-vdW-DF2's lattice (a = 5.349 Å), and is 7.6 Å thick, with its lowest 60% of atoms held and Co and Si outermost. In rev-vdW-DF2 its surface energy is 16% above that of the lowest face that was tried, (111), at chemical potentials midway between those of the film's equilibria with its two neighbouring solids. In rev-vdW-DF2's tests of this slab with Cl, CO and an adatom, a finer k-mesh than the energies' moved an energy of adsorption by up to 0.03 eV (1.8%), a wider cell (where the site was the same) by 0.02 eV (1.3%), and more held layers by 0.03 eV (1.8%), where the percentages are of those energies' mean size.", "method": "Plane-wave PAW DFT. rev-vdW-DF2 made the structures and vibrations, from starts that learned potentials proposed, and r²SCAN+rVV10, optB88-vdW and RPBE are single points on those structures. optB88-vdW is close kin to rev-vdW-DF2, so their agreement shows little, and RPBE has no dispersion, so it binds large fragments too weakly. A star marks what is adsorbed. Each fragment is alone in its cell on a clean face, where a film that grows is crowded and rough. Energies are electronic, with no zero-point energy unless they say so. The slab is Co30Si60, with its lowest 54 atoms held, in a cell of 1.21 nm² by 25 Å, with a dipole correction. Its k-mesh is 2×2 shifted for structures and 3×3 shifted for energies, which are extrapolated from a Gaussian smearing of 0.2 eV. Each energy had a search for lower electronic states. rev-vdW-DF2's also tested for a magnet, and the other methods have spin only where it found one. Free molecules and solids were relaxed in rev-vdW-DF2 too, in cells and meshes of their own, and each method has one cutoff for them and the slab. Atoms count as bonded within 1.22 times the sum of their covalent radii plus 0.1 Å, and hollows of different stacking aren't told apart. Wavenumbers are with the slab held still, so by the reduced mass the stretch of a bond to one of its atoms is too low, by up to about half where that atom is much the lighter.", "search": "The learned potential PET-MAD relaxed 40 starts, which were made by docking it at random sites. It then tried 16 changes to the lowest. Another learned potential relaxed 96 more starts. DFT relaxed 5 of the proposed structures.", "known_errors": ["Against 9 binding energies of H, O and small molecules on Ru, Rh and Ir, derived from measurements, the mean absolute error was 0.33 eV (29% of the mean size) in rev-vdW-DF2, 0.49 (43%) in r²SCAN+rVV10, 0.33 (29%) in optB88-vdW and 0.29 (25%) in RPBE. In rev-vdW-DF2, all of them were too strong. RPBE's error is mostly that of NH₃ and two alkanes, which it binds too weakly or not at all. In rev-vdW-DF2, 7 differences between them of over 0.2 eV (0.61 on average) were 25% off, and 100% had the right sign. So rev-vdW-DF2 missed our pass mark (0.2 eV and 25%, with differences under 50% off and 85% right in sign). Trends between faces are barely tested. No measured case had a halogen, a precursor or a large ligand, or was on Mo or a compound.", "A random 75 early fragments were searched again, about three times as hard and from another seed. In rev-vdW-DF2 that found a state over 0.1 eV lower (3% of a mean formation energy) in 6 of them, by at most 0.8 eV. The larger ones among them had had about 50 to 65 starts on PET-MAD, where later ones have 112."], "first_starts_that_became_something_else_on_PET-MAD": {"SiH2SiH* + H*": 8, "2 SiH2*": 4, "SiHSiH* + 2 H*": 3}, "formation_energy_eV": {"reaction": "2 SiH4(g) → SiH2SiH2* + 2 H2(g)", "rev-vdW-DF2": -1.9, "r²SCAN+rVV10": -2.27, "optB88-vdW": -1.64, "RPBE": -1.14, "range": "1.13 eV, 65% of their mean size (0.63 eV without RPBE)", "signs": "agree"}, "in_rev-vdW-DF2": {"bonded": "Si to 1 Co and 1 Si (×2); H to 1 Co (×2)", "bonds_to_the_slab_Å": {"Si1–Si(s)": [2.34], "Si1–Co(s)": [2.34], "H2–Co(s)": [1.6], "Si4–Si(s)": [2.34], "Si4–Co(s)": [2.34], "H5–Co(s)": [1.6]}, "own_bonds_Å": {"Si1–H2": 1.74, "Si1–H3": 1.5, "Si1–Si4": 2.37, "Si4–H5": 1.74, "Si4–H6": 1.5}, "bader_charge_e": -0.04, "bader_charges_e": {"Si1": 1.02, "H2": -0.42, "H3": -0.61, "Si4": 1.02, "H5": -0.42, "H6": -0.61}, "work_function_eV": {"clean": 5.09, "with_it": 4.84}, "d_band_centre_of_the_bonded_atoms_when_clean_eV": -1.17, "largest_move_of_a_slab_atom_Å": 0.2, "wavenumbers_cm-1": "162 165 175 266 323 413 458 459 478 484 652 654 969 974 1583 1585 2101 2108", "poses_and_their_eV_above_it_on_the_structures_mesh": [["Si to 1 Co and 1 Si (×2); H to 1 Co (×2)", 0.0], ["Si to 1 Co and 1 Si (×2)", 0.31], ["Si to 1 Co and 1 Si (×2); H to 1 Co", 0.46], ["Si to 1 Co and 1 Si (×2); H to 1 Co", 0.58], ["Si to 1 Co and 2 Si; H to 1 Si; Si to 1 Co and 1 Si", 0.7]], "structure_Å": "Si1 0.00 0.00 1.79; H2 -1.73 0.23 1.76; H3 -0.07 -0.71 3.11; Si4 1.61 1.74 1.79; H5 3.34 1.51 1.76; H6 1.68 2.45 3.11; Co(s) -1.70 0.07 0.18; Si(s) 0.22 -1.45 -0.02; Co(s) 3.31 1.67 0.18; Si(s) 1.39 3.19 -0.02"}, "run_times": ["a search for a fragment's poses with the learned potential PET-MAD (96 atoms): 505 s on 16 vCPUs (Intel Xeon).", "relaxations with a learned potential, and not DFT (96 atoms): 14 s on one shared H100.", "rev-vdW-DF2 relaxation of a slab, 6 runs (90 to 96 atoms): 25 to 265 s each on 16 vCPUs (AMD EPYC, Intel Xeon).", "rev-vdW-DF2 single point on a slab, with a search for lower electronic states, 3 runs (90 to 96 atoms): 59 to 470 s each on 16 vCPUs (AMD EPYC, Intel Xeon).", "r²SCAN+rVV10 single point on a slab, with a search for lower electronic states, 2 runs (90 to 96 atoms): 132 to 162 s each on 16 vCPUs (AMD EPYC).", "optB88-vdW single point on a slab, with a search for lower electronic states, 2 runs (90 to 96 atoms): 54 to 154 s each on 16 vCPUs (Intel Xeon).", "RPBE single point on a slab, with a search for lower electronic states, 2 runs (90 to 96 atoms): 32 to 38 s each on 16 vCPUs (AMD EPYC).", "rev-vdW-DF2 force constants of an adsorbate by finite differences in the DFT code (96 atoms): 839 s on 16 vCPUs (Intel Xeon)."]}